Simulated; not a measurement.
{"formula": "Ca(PF6)F", "space_group": "P-1", "property": "vacancy", "of": {"defect": "Ca vacancy", "charge": 0}, "method": {"name": "r²SCAN supercell, relaxed in a fixed cell", "program": "dft", "known_error": "In 25 pure metals the vacancy's energy was 0.3 eV from the measured one on average and up to 1.1 eV off, and five vacancies other than O's in compounds with a gap were 0.2 to 1.1 eV too low; no alloy or metallic compound was checked, and of magnetic compounds only two oxides, whose O vacancies were 0.3 and 0.9 eV too high."}, "notes": ["It is in a supercell of 90 atoms that repeats every 10.2 Å.", "In the compound the chemical potential of Ca is at most its element's, and wherever it is lower, the vacancy costs less by as much.", "Only the neutral defect was calculated, though in a crystal with a gap a charged one may cost less.", "The remaining notes are on the crystal's structure and ground state.", "The gap of a halide in r²SCAN is typically 25 to 35% too narrow, by our tests."], "caution": "Some of these results are doubtful; see the notes after them.", "values": {"formation_energy_with_its_atom_put_in_its_element_eV": 14.24, "element_as": "fcc Ca (space group Fm-3m)", "change_of_net_moment_muB": 0.0}, "structure": {"cell": {"a": 4.449, "b": 7.227, "c": 6.987, "alpha": 75.19, "beta": 85.89, "gamma": 77.79}, "sites": [["Ca", "2i", 0.2188, 0.161, 0.3294], ["P", "2i", 0.3238, 0.3138, 0.8095], ["F", "2i", 0.0755, 0.1964, 0.9332], ["F", "2i", 0.0863, 0.5197, 0.8053], ["F", "2i", 0.1819, 0.3076, 0.6035], ["F", "2i", 0.267, 0.9003, 0.5957], ["F", "2i", 0.4296, 0.5692, 0.3066], ["F", "2i", 0.4404, 0.8918, 0.1903], ["F", "2i", 0.458, 0.3138, 0.0201]], "relaxed_in": "r²SCAN", "starting_structure": "a guess, made by putting other elements into another crystal's structure, and relaxing or resizing it with learned potentials"}, "ground_state": {"method": "r²SCAN", "program": "dft", "energy_above_hull_meV_per_atom": 0, "magnetic_order": "none"}, "notes_on_the_results": {"notes": ["Those differ slightly, which adds to the error of any difference between the runs, and can by itself fail a check.", "With no atom moved, it would take 15.83 eV in a run without spin, and perhaps far less with spin. In the unrelaxed cell, electrons or holes crowd the bands, for which our own rough estimate has taken 0.23 eV off. Without such corrections, relaxing gains 1.82 eV.", "Relaxing moves the nearest atoms: 7 F by between 1.02 Å inwards and 0.39 Å outwards. The distances that shorten by 0.4 Å or more, to under 3.6 Å, are 1 Ca–F from 3.24 to 2.37 Å, 1 F–F from 2.74 to 1.40 Å, 1 Ca–F from 4.15 to 3.40 Å, 1 Ca–F from 3.95 to 3.41 Å, 1 F–F from 3.30 to 2.68 Å, 1 F–F from 3.59 to 2.75 Å and 3 more, which may include new bonds. One further Ca atom moves by 0.8 Å.", "The crystal's gap in r²SCAN is 8.35 eV, and the vacancy leaves 4.0 electrons in it, about 0.8 eV above the valence band, and 2.0 empty states in it, about 3.1 eV above the valence band. Further filled levels lie up to about 0.3 eV above the valence band.", "Many real oxides, nitrides and halides trap a hole on one or two anions beside a cation's vacancy, and a functional without exact exchange tends to spread it. So such a vacancy's empty levels may lie much deeper in the gap, and nothing here shows that it is a shallow acceptor.", "A learned potential (PET-OMat) gave DFT its first guess, and found no other low minimum by pushing the atoms around this vacancy. Four further starting structures for DFT had a new bond between two of the vacancy's anions. One of those gave the lowest form. Also relaxed: the same site from its first guess, 0.14 eV higher (its largest move is F's 0.63 Å, its shortest new contact is F–F at 1.97 Å and its highest filled level lies about 0.4 eV above the valence band); the same site from a starting structure with bonded anions, 1.11 eV higher (its largest move is Ca's 0.96 Å, its shortest new contact is F–F at 1.41 Å and its highest filled level lies about 1.1 eV above the valence band)."]}, "run_times": {"this_property": ["The learned potential PET-OMat, relaxations of a supercell with a vacancy (89 atoms, 1 defect position): 3.0 min on 16 vCPUs (Intel Xeon).", "r²SCAN relaxation in a fixed cell, 11 runs (8 k-points): from 47 s (90 atoms, 8 steps) to 3.2 min (89 atoms, 29 steps) on 16 vCPUs (AMD EPYC), summing to 19 min.", "r²SCAN single point, 18 runs: from 6 s (18 atoms, 90 k-points) to 97 s (89 atoms, 8 k-points, spin-polarised) on 16 vCPUs (AMD EPYC), summing to 16 min.", "r²SCAN single point (18 atoms, 40 k-points): 11 s on 4 vCPUs (AMD EPYC).", "r²SCAN single point, 4 runs (89 atoms, 8 k-points, spin-polarised): 2.8 to 3.3 min each on 16 vCPUs (AMD EPYC), summing to 12 min.", "Together these used 13 vCPU-hours.", "Its runs, timed or not, include those on the perfect crystal, but not any shared ones behind its element's energy."]}}